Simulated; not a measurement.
{"formula": "RbTiTe2", "space_group": "C2/c", "property": "magnetic ground state among collinear orders", "method": {"name": "r²SCAN+rVV10", "program": "dft", "known_error": "On insulators without a U in our tests, it told rightly whether a magnet has a net moment or is an antiferromagnet in 124 of 135, missed measured ordered moments by 0.4 μB on average, and gave an order to 9 of 22 that really have none. Its competing phases and elements may have used any of our builds. Put on one zero, their energies agreed within 0.13 meV per atom in nine of ten, but about one magnetic run in fifty ended in another state."}, "notes": ["The moments are spins alone, and a site's is that within a sphere whose radius is about 0.4 of its atom's shortest bond.", "The values with spin–orbit coupling rest on a further run, with no atom moved and the spins started along c. All the others leave it out.", "Without a U, the gap in r²SCAN+rVV10 of a compound with moments on an open d shell can be several times too narrow."], "caution": "Some of these results are doubtful; see the notes after them.", "values": {"magnetic_order": "antiferromagnetic", "kind_of_order_is_decided_in_this_method": false, "net_moment_μB_per_formula_unit": 0.0, "site_moments_μB": {"Ti": [0.89, -0.89], "Te": [0.05, -0.05]}, "with_spin_orbit": {"sizes_of_spin_moments_μB": {"Ti": 0.89}}, "without_it_on_the_same_k_points": {"sizes_of_spin_moments_μB": {"Ti": 0.89}}, "list_of_orders": [{"order": "the ground state's order (spins opposed in none of the Ti–Ti pairs at 3.20 Å, all at 7.29 Å and half at 7.56 Å)", "energy_meV_per_magnetic_atom": -0.3}, {"order": "parallel spins", "energy_meV_per_magnetic_atom": 0}, {"order": "spins opposed in none of the Ti–Ti pairs at 3.20 Å, none at 7.29 Å and all at 7.56 Å", "energy_meV_per_magnetic_atom": 0.3}, {"order": "spins opposed in half of the Ti–Ti pairs at 3.20 Å, half at 7.29 Å and none at 7.56 Å (0.6 μB on Ti)", "energy_meV_per_magnetic_atom": 181}, {"order": "spins opposed in all of the Ti–Ti pairs at 3.20 Å, all at 7.29 Å and all at 7.56 Å (0.3 μB on Ti)", "energy_meV_per_magnetic_atom": 246}]}, "structure": {"cell": {"a": 8.01, "b": 13.048, "c": 6.389, "beta": 114.44}, "sites": [["Rb", "4e", 0, 0.1415, 0.25], ["Ti", "4e", 0, 0.5031, 0.25], ["Te", "8f", 0.2094, 0.3856, 0.1148]], "relaxed_in": "r²SCAN+rVV10", "starting_structure": "a calculated one from the Alexandria database"}, "ground_state": {"method": "r²SCAN+rVV10", "program": "dft", "energy_above_hull_meV_per_atom": 24}, "notes_on_the_results": {"notes": ["By their coarse meshes of k-points, the list's energies can be several meV off.", "The magnetic order is undecided, since the lowest states are too close to rank with confidence. One of them has a net moment of 1.0 μB per formula unit, and the values are for another. Spins are parallel out to 6.39 Å, and opposed in all of the Ti–Ti pairs at 7.29 Å and in half at 7.56 Å. The spins form alternating (110) layers, 6.4 Å apart.", "This is the lowest state found from ten collinear starts. The list's distances and energies, per Ti, are from rougher runs with fewer k-points, on the structure relaxed from parallel spins. With the full k-points, and relaxed only where that promised a gain, this state lies 0.3 meV per Ti below parallel spins. Relaxing this order promised next to no gain, so its structure is the one to which the parallel start relaxed. The list leaves out further states, from +182 up. In the list, the state at +181 is a metal."]}}